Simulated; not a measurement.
{"material": "amorphous SiO₂/largely crystalline HfO₂ with an oxide layer of Bi, at 10.9×10¹⁴ cations/cm²", "family": "thinner and thicker dipole layers between amorphous silica and largely crystalline hafnia", "design": {"dopant": "Bi", "codopant": null, "share": 50, "cations": 12}, "added_cations_1e14_per_cm2": {"Bi": 10.88}, "method": "Learned potentials made this structure. NEP89 quenched the two films, and PET-MAD relaxed them, and then, with every mass set to 25 u, melted the middle of the stack at 5000 K, held it at 3200 K for 4.5 ps, cooled it to 1400 K in 9 ps and then to 100 K, and relaxed it. r²SCAN at 500 eV (PAW, Γ point, dipole correction) then relaxed it for up to 12 steps, towards 0.12 eV/Å. Atoms tagged 0 stayed where the potentials put them, and those tagged 2 moved as one body. The undoped stacks' and crystalline oxides' values were calculated beforehand in the DFT code, with the same PAW files. A threshold shift is the vacuum step of a blank, which is the same stack with a layer of HfO₂, less this stack's. The blank's layer has as many cations as this one. What HSE06 adds to the blank is taken from a blank with eight. No cell was tested for whether bonds still join the silica to the hafnia.", "check_against_measurements": "At this dose the method failed its check. With La, Al and Y, mean shifts from the blank were 0.37 V off, where predicting no shift gives 0.29, though the three came out in the measured order. From the stack with no layer, which wasn't the check's zero, they were 0.20 V off. The measured values were interpolated or scaled from other doses, and the other elements and quantities are unchecked at this one. No measured shift was compared for Bi.", "limits": "There is no silicon channel, gate metal or fixed charge, and the layer was put at the interface by hand. The potentials have no explicit long-range electrostatics. PET-MAD's energies favour large dipoles more than r²SCAN's do, so it probably exaggerates differences between layers. The slab's free faces can set its gap. The melt's height is fixed by an assumed volume for each oxide, which the added thickness mostly repeats.", "note": "This is one small glass. Its step scatters from glass to glass by 0.6 to 1.2 V, depending on the layer, so only the mean of many is a prediction. A state's shares are as the DFT code divides it among the atoms, and another division would give other shares.", "zero_of_the_shifts": "The blank only adds HfO₂ to HfO₂, which should shift nothing, yet its vacuum step lies 0.41 ± 0.05 V from that of the stack with no layer, for an unknown cause. So the zero of these shifts is unsure by about that much, and those from the blank were mostly more negative than the measured ones.", "threshold_shift_of_all_cells_V": {"mean": -0.987, "standard_error": 0.062, "cells": 127, "mean_from_the_stack_with_no_layer": -0.577}, "r2SCAN": {"vacuum_step_hafnia_less_silica_eV": -0.68, "slab_gap_eV": 3.041, "highest_filled_state_shares": {"O": 0.92, "Si": 0.0, "Hf": 0.04, "Bi": 0.04}, "lowest_empty_state_shares": {"O": 0.44, "Si": 0.0, "Hf": 0.06, "Bi": 0.5}, "threshold_shift_V": -1.406, "largest_force_left_eV_per_angstrom": 0.149, "dopants": {"Bi": {"effective_coordination_number": 3.8, "oxygen_bond_angstrom": 2.219, "share_of_its_oxygens_on_Si": 0.26, "share_of_its_oxygens_on_Hf": 0.58}}, "Si_O_Si_bridges": 43, "oxygens_on_one_Si": 10, "O_O_bonds": 0}, "structure_from_the_learned_potentials": {"cell_angstrom": [10.5, 10.5, 31.0], "elements": "O O Si O Si O O O O O Si Si O O O O O O O Si O O Si O O O O O Si O O O O Si O Si O Si O O Si O O O Si O O O Si O Si Si Si Si Si O O O O O O O O O Si Si Si Si O Si O Si O O O Hf O O O O O O O Hf Hf O O O O O Hf Hf O O O O O O Hf Hf O O Hf O Hf O O Hf Hf O Hf Hf O O Hf O Hf O O Hf O O O O O O Hf O Hf O O Hf O O O Hf O Hf Hf O O Hf Hf O O Bi O O Bi O Bi Bi O Bi O Bi O O O Bi Bi O Bi O O O O O O Bi Bi O Bi O", "tags": "111011001000011111000100110010101011101010011011010000000011000001111111212212121112222111212211112111111221122112221222212122221122111211222112111111111111111111111111111111", "positions_angstrom": [[1.853, 3.286, 11.322], [10.468, 4.011, 9.512], [1.87, 0.611, 9.368], [2.556, 7.418, 8.609], [0.419, 2.935, 10.678], [1.259, 4.918, 19.718], [2.048, 0.667, 7.782], [3.734, 3.728, 5.848], [1.573, 9.567, 9.77], [0.396, 8.59, 7.564], [4.088, 7.032, 8.259], [5.14, 9.681, 6.73], [4.251, 5.845, 7.171], [8.277, 1.994, 10.887], [3.293, 1.033, 9.978], [6.525, 6.412, 11.502], [0.259, 7.325, 9.855], [0.852, 6.405, 12.251], [7.866, 5.01, 7.459], [4.957, 4.532, 6.533], [5.914, 10.472, 7.931], [8.112, 0.065, 9.276], [1.022, 4.642, 8.422], [4.654, 8.32, 7.469], [5.938, 1.496, 10.077], [6.466, 8.73, 10.033], [7.579, 8.41, 7.76], [7.849, 2.363, 8.199], [8.494, 2.721, 12.303], [9.134, 9.117, 5.688], [7.645, 4.118, 12.348], [1.551, 3.405, 7.51], [7.18, 4.403, 9.808], [1.189, 8.236, 8.912], [2.756, 7.701, 16.577], [10.168, 7.069, 11.352], [9.667, 8.376, 12.108], [7.139, 3.821, 8.279], [3.206, 5.364, 12.014], [9.204, 5.132, 5.316], [2.985, 4.314, 10.798], [6.347, 9.361, 5.654], [3.873, 10.435, 6.056], [2.359, 4.94, 9.406], [5.626, 7.562, 10.78], [7.524, 7.031, 5.573], [2.964, 7.282, 13.748], [0.634, 1.49, 9.961], [2.306, 0.413, 6.198], [4.306, 3.37, 10.712], [7.704, 5.474, 5.911], [7.001, 9.549, 8.754], [0.225, 5.644, 5.704], [2.143, 3.384, 5.968], [7.676, 8.526, 6.134], [5.615, 3.677, 7.75], [6.231, 4.824, 5.504], [2.024, 1.841, 5.465], [4.846, 6.709, 9.628], [8.152, 1.766, 13.549], [0.423, 7.21, 5.248], [0.58, 5.734, 7.298], [1.295, 9.807, 5.533], [1.266, 4.502, 5.139], [0.193, 8.676, 5.973], [2.161, 6.004, 13.12], [7.58, 5.241, 11.144], [7.493, 1.518, 9.59], [9.027, 5.939, 11.104], [2.134, 1.373, 17.692], [4.403, 1.037, 12.284], [4.5, 1.736, 10.811], [9.164, 6.965, 24.026], [0.536, 7.695, 18.461], [7.414, 9.717, 25.8], [5.667, 8.428, 25.42], [4.216, 0.846, 22.21], [2.169, 4.445, 23.836], [4.051, 5.623, 22.176], [3.918, 2.035, 25.858], [5.391, 7.893, 17.19], [4.392, 9.457, 14.432], [8.541, 2.632, 18.579], [9.171, 3.186, 25.424], [0.416, 0.601, 24.325], [5.672, 4.436, 23.839], [0.42, 2.035, 25.853], [7.299, 9.328, 15.208], [0.282, 5.514, 22.158], [3.472, 1.609, 18.592], [9.165, 8.429, 25.418], [8.853, 9.227, 21.577], [3.912, 9.719, 25.794], [7.416, 7.277, 25.846], [4.235, 8.473, 21.729], [0.533, 0.508, 22.262], [2.123, 7.082, 20.864], [6.048, 1.668, 20.111], [7.416, 5.846, 24.32], [8.204, 1.749, 20.36], [0.184, 8.317, 21.795], [9.2, 5.202, 19.883], [5.608, 10.059, 21.448], [4.728, 8.322, 11.849], [2.104, 8.917, 21.816], [3.913, 7.279, 25.846], [3.916, 4.474, 25.792], [2.169, 5.034, 21.509], [1.373, 1.52, 20.808], [0.412, 9.72, 25.79], [3.915, 5.848, 24.32], [4.248, 7.613, 15.417], [7.356, 5.789, 22.192], [7.42, 2.033, 25.861], [3.917, 0.601, 24.332], [0.418, 4.476, 25.787], [0.956, 8.66, 16.874], [5.67, 9.687, 23.841], [2.167, 6.967, 24.022], [5.671, 3.183, 25.426], [2.169, 1.715, 24.038], [6.884, 8.472, 21.774], [5.666, 6.961, 24.03], [7.451, 4.037, 15.525], [2.164, 9.691, 23.836], [9.169, 4.44, 23.836], [2.169, 3.187, 25.422], [5.669, 1.712, 24.044], [10.282, 3.809, 18.79], [7.411, 0.44, 22.112], [9.167, 1.716, 24.04], [7.418, 0.598, 24.333], [9.099, 0.036, 20.113], [5.315, 3.407, 17.236], [0.98, 1.998, 18.732], [2.165, 8.431, 25.415], [2.223, 10.231, 20.401], [5.671, 6.874, 21.624], [0.415, 5.85, 24.314], [7.421, 4.473, 25.794], [9.16, 9.69, 23.839], [8.898, 4.5, 21.745], [0.054, 6.882, 20.168], [0.417, 7.28, 25.842], [2.212, 2.204, 16.304], [1.525, 2.193, 14.32], [9.734, 9.736, 16.534], [1.66, 5.004, 14.302], [7.864, 9.026, 17.242], [8.152, 7.008, 16.774], [9.791, 9.316, 14.105], [8.389, 2.178, 15.779], [2.594, 3.037, 21.305], [6.496, 5.883, 17.432], [1.956, 10.304, 17.399], [3.151, 9.452, 12.682], [8.816, 7.816, 20.196], [5.393, 6.644, 19.694], [6.054, 1.455, 15.305], [5.429, 1.393, 18.021], [4.043, 8.17, 18.92], [10.005, 2.794, 20.872], [5.357, 3.629, 15.159], [10.085, 3.022, 12.076], [5.368, 9.71, 19.481], [10.372, 4.735, 17.086], [5.26, 5.858, 15.581], [1.14, 0.059, 14.086], [7.463, 3.138, 21.708], [5.136, 2.865, 21.831], [6.27, 0.015, 13.799], [0.283, 7.702, 15.116], [10.112, 5.381, 15.15], [10.186, 3.019, 14.926]]}, "structure_after_r2SCAN": {"cell_angstrom": [10.5, 10.5, 31.0], "elements": "O O Si O Si O O O O O Si Si O O O O O O O Si O O Si O O O O O Si O O O O Si O Si O Si O O Si O O O Si O O O Si O Si Si Si Si Si O O O O O O O O O Si Si Si Si O Si O Si O O O Hf O O O O O O O Hf Hf O O O O O Hf Hf O O O O O O Hf Hf O O Hf O Hf O O Hf Hf O Hf Hf O O Hf O Hf O O Hf O O O O O O Hf O Hf O O Hf O O O Hf O Hf Hf O O Hf Hf O O Bi O O Bi O Bi Bi O Bi O Bi O O O Bi Bi O Bi O O O O O O Bi Bi O Bi O", "tags": "111011001000011111000100110010101011101010011011010000000011000001111111212212121112222111212211112111111221122112221222212122221122111211222112111111111111111111111111111111", "positions_angstrom": [[1.913, 3.343, 11.288], [10.479, 4.003, 9.503], [1.902, 0.611, 9.368], [2.556, 7.418, 8.609], [0.473, 2.966, 10.677], [1.512, 5.584, 19.31], [2.048, 0.667, 7.782], [3.734, 3.728, 5.848], [1.592, 9.569, 9.769], [0.396, 8.59, 7.564], [4.088, 7.032, 8.259], [5.14, 9.681, 6.73], [4.251, 5.845, 7.171], [8.351, 1.988, 10.886], [3.343, 1.043, 9.929], [6.561, 6.436, 11.476], [0.165, 7.371, 9.785], [0.977, 6.671, 12.106], [7.866, 5.01, 7.459], [4.957, 4.532, 6.533], [5.914, 10.472, 7.931], [8.124, 0.064, 9.264], [1.022, 4.642, 8.422], [4.654, 8.32, 7.469], [5.985, 1.534, 10.069], [6.496, 8.733, 10.031], [7.579, 8.41, 7.76], [7.849, 2.363, 8.199], [8.554, 2.768, 12.287], [9.134, 9.117, 5.688], [7.628, 4.112, 12.314], [1.551, 3.405, 7.51], [7.213, 4.42, 9.796], [1.189, 8.236, 8.912], [2.987, 8.202, 16.333], [10.136, 7.132, 11.306], [9.487, 8.363, 12.062], [7.139, 3.821, 8.279], [3.274, 5.455, 11.913], [9.204, 5.132, 5.316], [3.025, 4.38, 10.736], [6.347, 9.361, 5.654], [3.873, 10.435, 6.056], [2.358, 4.98, 9.362], [5.635, 7.573, 10.762], [7.524, 7.031, 5.573], [3.057, 7.411, 13.641], [0.692, 1.498, 10.005], [2.306, 0.413, 6.198], [4.337, 3.439, 10.578], [7.704, 5.474, 5.911], [7.001, 9.549, 8.754], [0.225, 5.644, 5.704], [2.143, 3.384, 5.968], [7.676, 8.526, 6.134], [5.615, 3.677, 7.75], [6.231, 4.824, 5.504], [2.024, 1.841, 5.465], [4.88, 6.702, 9.602], [8.311, 1.859, 13.568], [0.423, 7.21, 5.248], [0.58, 5.734, 7.298], [1.295, 9.807, 5.533], [1.266, 4.502, 5.139], [0.193, 8.676, 5.973], [2.238, 6.159, 12.992], [7.611, 5.258, 11.13], [7.541, 1.525, 9.596], [9.092, 5.888, 11.142], [2.383, 1.998, 17.417], [4.405, 1.204, 12.236], [4.526, 1.815, 10.74], [9.379, 7.646, 23.608], [0.783, 8.385, 18.001], [7.629, 10.398, 25.382], [5.882, 9.109, 25.002], [4.459, 1.516, 21.788], [2.384, 5.126, 23.418], [4.256, 6.295, 21.787], [4.133, 2.716, 25.44], [5.657, 8.185, 16.837], [4.605, 9.616, 14.23], [8.768, 3.291, 18.139], [9.386, 3.867, 25.006], [0.631, 1.282, 23.908], [5.887, 5.117, 23.421], [0.635, 2.716, 25.435], [7.611, 9.525, 14.82], [0.508, 6.182, 21.744], [3.647, 2.177, 18.424], [9.38, 9.11, 25.0], [9.126, 9.918, 21.139], [4.127, 10.4, 25.376], [7.631, 7.958, 25.428], [4.484, 9.114, 21.382], [0.643, 1.23, 21.86], [2.374, 7.718, 20.424], [6.282, 2.202, 19.719], [7.631, 6.527, 23.902], [8.423, 2.407, 19.977], [0.423, 8.971, 21.372], [9.439, 5.901, 19.466], [5.851, 10.691, 21.048], [4.696, 8.361, 11.758], [2.373, 9.499, 21.44], [4.128, 7.96, 25.428], [4.131, 5.155, 25.374], [2.392, 5.676, 21.121], [1.57, 2.144, 20.421], [0.627, 10.401, 25.372], [4.13, 6.529, 23.902], [4.456, 7.824, 15.183], [7.608, 6.474, 21.788], [7.635, 2.714, 25.443], [4.132, 1.282, 23.914], [0.633, 5.156, 25.369], [1.254, 9.323, 16.372], [5.885, 10.368, 23.423], [2.382, 7.648, 23.604], [5.886, 3.864, 25.008], [2.384, 2.396, 23.62], [7.148, 9.135, 21.333], [5.881, 7.642, 23.612], [7.632, 4.284, 15.432], [2.379, 10.372, 23.418], [9.384, 5.121, 23.418], [2.384, 3.868, 25.004], [5.884, 2.393, 23.627], [10.563, 4.501, 18.416], [7.668, 1.118, 21.684], [9.382, 2.396, 23.622], [7.633, 1.279, 23.915], [9.402, 0.757, 19.698], [5.465, 3.776, 16.928], [1.189, 2.675, 18.352], [2.38, 9.112, 24.997], [2.422, 10.858, 20.091], [5.918, 7.517, 21.26], [0.63, 6.531, 23.896], [7.636, 5.154, 25.376], [9.375, 10.371, 23.422], [9.132, 5.185, 21.326], [0.311, 7.578, 19.697], [0.632, 7.96, 25.424], [2.692, 2.745, 16.01], [1.584, 2.426, 14.259], [9.842, 10.138, 16.166], [1.646, 5.173, 14.12], [8.081, 9.147, 16.928], [8.386, 7.162, 16.285], [9.804, 9.676, 13.841], [8.569, 2.408, 15.978], [2.767, 3.682, 20.923], [6.765, 5.935, 17.052], [2.103, 10.947, 17.133], [3.211, 9.619, 12.635], [9.08, 8.56, 19.69], [5.6, 7.108, 19.384], [6.009, 1.623, 15.121], [5.524, 1.74, 17.712], [4.294, 8.582, 18.525], [10.187, 3.495, 20.466], [5.568, 3.821, 14.835], [10.138, 3.098, 12.069], [5.576, 10.207, 19.1], [10.655, 5.456, 16.763], [5.462, 6.054, 15.314], [1.454, 0.124, 14.311], [7.64, 3.84, 21.25], [5.358, 3.506, 21.379], [6.414, 0.302, 13.58], [0.348, 8.052, 14.825], [10.099, 5.972, 14.894], [10.397, 3.059, 15.282]]}, "run_times": ["melt and quench of 2 cells with the learned potential PET-MAD, 64 runs (174 atoms): 2,103 to 5,799 s each on 4 vCPUs (AMD EPYC, Intel Xeon).", "r²SCAN relaxation, 127 runs (174 atoms): 125 to 728 s each on 16 vCPUs (AMD EPYC, Intel Xeon).", "HSE06 single point, 4 runs (174 atoms): 515 to 901 s each on 16 vCPUs (AMD EPYC)."]}